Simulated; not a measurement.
{"formula": "SrZn2", "space_group": "Imma", "property": "Bader charges", "method": {"name": "r²SCAN, with Bader's analysis of the density", "program": "our DFT code", "known_error": "In our tests on over 100 crystals, our DFT code's and VASP's mean charges of an element differed by 0.01 e in the median, and by about 0.3 e at most, in perchlorates, where our DFT code's match a calculation with all the electrons."}, "notes": ["A Bader charge is not an oxidation state: in a salt it's usually smaller, and in an alloy it also counts how the atoms share the space.", "Our own script averages the atoms' charges, and gives any maximum of the density on a bond between two like atoms of a non-metal or metalloid to those atoms.", "Electrons between the atoms, as in an electride, count as an atom's unless the density has a maximum there."], "values": {"mean_charges_e": {"Sr": 1.3, "Zn": -0.65}, "mean_basin_volumes_Å3": {"Sr": 20.3, "Zn": 24.8}}, "structure": {"cell": {"a": 4.752, "b": 7.712, "c": 7.639}, "sites": [["Sr", "4e", 0, 0.25, 0.0547], ["Zn", "8h", 0, 0.0702, 0.6625]], "relaxed_in": "r²SCAN", "starting_structure": "a measured one from the Crystallography Open Database"}, "ground_state": {"method": "r²SCAN", "program": "our DFT code", "energy_above_hull_meV_per_atom": 0, "magnetic_order": "none"}, "run_times": {"this_property": ["Our DFT code, r²SCAN single point with Bader charges (6 atoms, 768 k-points): 9 s on 4 vCPUs (AMD EPYC)."]}}